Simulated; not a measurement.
{"formula": "Rb2HfBr4Cl2", "space_group": "C2/m", "property": "effective masses", "method": {"name": "r²SCAN+rVV10 without spin–orbit coupling or phonons, as the bare bands' conductivity masses, averaged over each edge's carriers at 300 K", "program": "The DFT code and BoltzTraP2 26.3.1", "known_error": "In our tests against HSE06 with spin–orbit coupling, r²SCAN's mean masses were 8% off for the electrons of 12 semiconductors and 13% off for the holes of nine, which were mostly too light."}, "notes": ["A carrier's mass is the harmonic mean over directions.", "The distance to the next band is the least at one k-point, among the states within 0.1 eV of the edge.", "Values are capped at 50 mₑ. A heavier mass is only rough, and the interpolation's noise can make it far too light.", "The remaining notes are on the crystal's structure and ground state.", "The gap of a halide in r²SCAN+rVV10 is typically 25 to 35% too narrow, by our tests."], "structure": {"cell": {"a": 12.588, "b": 7.437, "c": 7.541, "beta": 127.01}, "sites": [["Rb", "4i", 0.2486, 0, 0.7651], ["Hf", "2a", 0, 0, 0], ["Br", "8j", 0.0187, 0.2479, 0.2636], ["Cl", "4i", 0.2409, 0, 0.2076]], "relaxed_in": "r²SCAN+rVV10", "starting_structure": "a calculated one from the Alexandria database"}, "values": {"electron_mass_mₑ": 1.6, "electron_masses_by_direction_mₑ": {"along b": 1.0, "along c": 1.1, "normal to the bc plane": "over 50"}, "electron_density_of_states_mass_mₑ": 3.8, "effective_density_of_conduction_states_at_300_K_per_cm3": 1.9e+20, "conduction_bottom_at": "Γ", "distance_to_the_next_conduction_band_eV": 0.11, "hole_mass_mₑ": 1.3, "hole_masses_by_direction_mₑ": {"along b": 0.8, "along c": 1.0, "normal to the bc plane": "over 50"}, "hole_density_of_states_mass_mₑ": 2.7, "effective_density_of_valence_states_at_300_K_per_cm3": 1.1e+20, "valence_top_at": "Γ", "distance_to_the_next_valence_band_eV": 0.16}, "ground_state": {"method": "r²SCAN+rVV10", "program": "dft", "energy_above_hull_meV_per_atom": 1, "magnetic_order": "none"}, "notes_on_the_results": {"notes": ["Electrons, whose edge lies at Γ: 1.00 mₑ along b, 1.15 along c and 330 normal to the bc plane, with a harmonic mean of 1.60. Their density-of-states mass, with all bands and valleys, is 3.82 mₑ. At the edge's own wavevector, the next band lies 0.19 eV higher. Among the states within 0.1 eV of the edge, that vertical distance falls to about 0.11 eV.", "Holes, whose edge lies at Γ: 0.80 mₑ along b, 1.00 along c and 69 normal to the bc plane, with a harmonic mean of 1.33. Their density-of-states mass, with all bands and valleys, is 2.67 mₑ. At the edge's own wavevector, the next band lies 0.26 eV lower. Among the states within 0.1 eV of the edge, that vertical distance falls to about 0.16 eV."]}, "run_times": {"this_property": ["r²SCAN+rVV10 single point with band energies, 5 runs (9 atoms, 36 k-points): from 8 s (bands at 57 k-points) to 20 s (bands at 279 k-points) on 16 vCPUs (AMD EPYC), summing to 67 s.", "r²SCAN+rVV10 single point with band energies (9 atoms, 36 k-points, bands at 1 k-point): 7 s on 4 vCPUs (Intel Xeon).", "BoltzTraP2, band interpolation and Boltzmann transport (9 atoms, 8 bands, 568 irreducible k-points): 6 s on 4 vCPUs (Intel Xeon).", "Together these used 19 vCPU-minutes."]}}